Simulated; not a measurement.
{"formula": "CdPdF6", "space_group": "R-3", "property": "point defect", "of": {"defect": "interstitial F"}, "method": {"name": "r²SCAN supercell at one k-point, searched from several starting structures in PBEsol, relaxed in VASP, given its energies by single points in our DFT code, corrected for its size, and set against HSE06's band edges", "program": "VASP 6.6.1 for the supercells' structures, with our DFT code for their energies, our DFT code for the band edges and the permittivity, and pydefect 0.10.1 for the correction", "known_error": "This sort of defect wasn't checked systematically, but donors' levels deeper than 0.1 eV were 0.4 eV from measured ones on average, and anion vacancies' 0.6 eV; formation energies were 0.5 eV off for Schottky and Frenkel pairs, nearly all in halides, and a like calculation of neutral oxygen vacancies was 0.8 eV off. All those tests but the oxygen vacancies' had VASP's energies for the supercells, and not our DFT code's. The cells weren't relaxed again in our DFT code, which would usually change the energies only slightly. A capture's relaxation and emission peak are more sensitive to that."}, "notes": ["Charges from +1 to −1 were calculated, in a supercell of 64 atoms whose images lie 10.2 Å apart. There, at one mean-value k-point, away from Γ, VASP relaxed eleven defect structures with PBEsol, and then, with r²SCAN, the best at each charge that the defect held. A relaxation stops, often at its first step in the second functional, once it is predicted to gain under 4 meV more in the first or 8 meV in the second, and that gain is counted. One that runs out of steps may have up to 50 meV left. The size correction (after Kumagai and Oba) uses a static permittivity of 5.4 to 6.2 by axis.", "F₂ is taken as no richer than at 1000 K and 1 bar, and all else is at 0 K.", "The remaining notes are on the crystal's structure and ground state.", "In our tests on compounds of Rh, Ir, Pd, Pt or Au with oxygen or a halogen, the gap in r²SCAN was typically 30 to 50% narrower than HSE06's, which may itself be too wide."], "caution": "Some of these results are doubtful; see the notes after them.", "values": {"host_band_gap_eV": 4.08, "stable_charges": [1, 0, -1], "transition_levels": [{"charges": "+1/0", "above_valence_band_eV": 0.6, "below_conduction_band_eV": 3.48}, {"charges": "0/-1", "above_valence_band_eV": 2.44, "below_conduction_band_eV": 1.65}], "formation_energy_with_fermi_level_at_valence_band_top_eV": {"+1": 1.39, "0": 1.99, "-1": 4.42}, "formation_energy_with_fermi_level_in_mid_gap_eV": 1.99, "growth_for_these_energies": {"favours_the_defect": "most", "chemical_potentials_from_elements_at_0_K_eV": {"F": -1.09}, "in_equilibrium_with": ["F₂ gas at 1000 K and 1 bar"]}, "opposite_growth": {"chemical_potentials_from_elements_at_0_K_eV": {"F": -1.51}, "in_equilibrium_with": ["solid CdF₂ from the Materials Project", "solid PdF₃ from our own calculations"], "adds_to_formation_energy_eV": 0.42}, "unpaired_electrons": {"+1": 0, "0": 1, "-1": 0}, "capture_of_a_carrier": {"charge_before": -1, "captures": "hole", "zero_phonon_line_eV": 2.44, "relaxation_energy_eV": null, "mean_phonon_energy_meV": null, "huang_rhys_factor": null, "classical_barrier_to_nonradiative_capture_eV": null, "emission_peak_if_radiative_eV": null, "emission_width_at_300_K_eV": null}}, "structure": {"cell": {"a": 5.085, "c": 14.476}, "sites": [["Cd", "3a", 0, 0, 0], ["Pd", "3b", 0, 0, 0.5], ["F", "18f", 0.0217, 0.3673, 0.0892]], "relaxed_in": "r²SCAN", "starting_structure": "a calculated one from the Materials Project"}, "ground_state": {"method": "r²SCAN", "program": "our DFT code", "energy_above_hull_meV_per_atom": 0, "magnetic_order": "none"}, "notes_on_the_results": {"notes": ["Aligned by the mean electrostatic potential, HSE06's valence-band top lies 1.27 eV below r²SCAN's, and its conduction-band bottom 0.51 eV above r²SCAN's, whose gap is 2.31 eV with the supercell's settings. Unless it is said below, a deep level stays put while those edges move, so its depth changes by that edge's shift.", "The formation energies and levels are from single points in our DFT code with r²SCAN, at the same k-point, on the structures that VASP relaxed: the perfect cell's and the defect's at charges of +1, 0 and −1. The elements' energies are our DFT code's too, as the chemical potentials are. The structures, the spins, the orbitals that decide which states count and the relaxation that follows a capture are VASP's. So are r²SCAN's own gap and band edges above, and the energy by which the perfect crystal traps a carrier, which therefore compares only roughly with the energies here.", "At a charge of −1, it has 2 Cd at 2.23 Å and 5 F at 2.45 to 2.68 Å, and 2 F atoms have moved 1.0 Å away from it. At a charge of 0, with one unpaired electron and 57% of the atoms' spin on one F, it has 2 F at 2.04 Å and 2 Cd at 2.39 Å. At a charge of +1, it has 2 F at 1.99 Å and 1 Cd at 2.40 Å.", "From its element at 0 K, whatever else that would form, it costs 1.09 eV less.", "At a charge of −1 the defect can capture a hole from the valence-band top, which frees 2.44 eV. The energy that the atoms then give to phonons is uncertain, since before they move the captured carrier may lie partly in a band, so it isn't given, and nor is what follows from it. Any error in HSE06's gap passes into these energies. The hole is taken from its band's edge, though by this method it first traps itself in this crystal, by 0.60 eV, which would lower the zero-phonon line by as much.", "The level (+1/0) lies inside r²SCAN's own valence band, and would leave the gap if it moved with that edge to HSE06's. By this method, the last hole at a charge of +1 is bound hardly more deeply, if at all, than one that traps itself in the perfect crystal, which gains 0.60 eV with its self-interaction avoided. So it may belong or pass to the host, and that charge may not be stable. Each charge's spin was chosen at a k-point that splits degenerate levels, and in PBEsol unless another came close there, so a higher one may be the true one. Only its likeliest places were calculated, so a lower one may have been missed. Only the nearest neighbours are listed, so longer bonds may be left out. In such a compound of Pd, HSE06's gap may be too wide as well as too narrow, and the levels' depths err with it. The edges' error also passes into the formation energies of charged states, and of those with a shallow or localised carrier."]}, "run_times": {"this_property": ["Our DFT code, r²SCAN single point (8 atoms, 98 k-points): 5 s on 4 vCPUs (Intel Xeon).", "Our DFT code, HSE06 single point with band energies (8 atoms, 98 k-points, bands at 1 k-point): 40 s on 16 vCPUs (Intel Xeon).", "Our DFT code, r²SCAN single point with band energies (8 atoms, 196 k-points, bands at 4 k-points): 10 s on 4 vCPUs (Intel Xeon).", "Our DFT code, r²SCAN DFPT Γ-point phonons, permittivity and Born charges with their ground state (8 atoms, 162 k-points, further k-points of its own for the field's response): 20 s on 16 vCPUs (Intel Xeon).", "pydefect, finite-size charge corrections, 13 runs: 1 to 4 s each on 4 vCPUs, summing to 31 s.", "Our DFT code, r²SCAN single point, 4 runs (1 k-point): from 16 s (65 atoms, charged cell) to 27 s (65 atoms, spin-polarised) on 4 vCPUs (Intel Xeon), summing to 75 s.", "Its runs, timed or not, include those on the perfect crystal, and any on an element, but not those behind its hull of competing phases."]}}